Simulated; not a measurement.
{"formula": "Na3CeU2Se6", "space_group": "C2/m", "property": "electric field gradients and quadrupole couplings", "method": {"name": "r²SCAN+rVV10", "program": "dft", "known_error": "In our tests on 74 crystals, none a known magnet or with a U, 83 quadrupole couplings lay typically 10% from the measured ones, but small ones can be far off, and in four salts with nearly degenerate d orbitals Fe's Mössbauer splittings were mostly 1.6 to 3 times too large."}, "notes": ["The gradients are for atoms at rest. Vzz is the tensor's principal value of largest size. A coupling is the size of eQVzz/h, for the isotope's tabulated quadrupole moment Q (Stone, IAEA, INDC(NDS)-0833, 2021). A site's number counts its element's sites in the structure's order.", "Spin–orbit coupling is left out, which can move the gradients at and beside Ce and U. In our tests it moved some heavy elements' by next to nothing, and Bi's in Bi₂Se₃ by over half.", "The remaining notes are on the crystal's structure and ground state.", "r²SCAN leaves the 4f electron of trivalent Ce at the Fermi level, which can make an insulator a metal. A partly filled 4f shell has several states in r²SCAN, and a calculation can end in one that is up to 0.1 eV per atom above the lowest.", "A partly filled 5f shell has several states in r²SCAN, and a calculation can end in one that is up to 0.1 eV per atom above the lowest, with another gap and another ranking of the magnetic orders.", "The ground state's moments on uranium are the spins alone, without the orbital moments that spin–orbit coupling brings. The real moments on uranium, and their order, may be quite different, or they may vanish.", "r²SCAN puts the filled 5f levels of uranium too high and the empty ones too low, so the real gap may be much wider than r²SCAN's.", "The ground state's two gaps alone don't show whether spin–orbit coupling has inverted the bands.", "With spin–orbit coupling a gap in r²SCAN+rVV10 is usually too narrow, unless the bands are inverted, so it needn't be nearer the real one than the gap without.", "r²SCAN+rVV10 can choose the wrong magnetic order, or give one to a crystal that really has none."], "caution": "The crystal's structure or ground state is in some doubt; see the notes after the results.", "structure": {"cell": {"a": 7.368, "b": 12.763, "c": 7.298, "beta": 109.67}, "sites": [["Na", "2a", 0, 0, 0], ["Na", "4g", 0, 0.334, 0], ["Ce", "2d", 0, 0.5, 0.5], ["U", "4h", 0, 0.167, 0.5], ["Se", "4i", 0.2434, 0, 0.7404], ["Se", "8j", 0.2484, 0.3317, 0.7403]], "relaxed_in": "r²SCAN+rVV10", "starting_structure": "a calculated one from the Alexandria database"}, "values": {"sites": {"Na1": {"Vzz_1e21_V_per_m2": -0.116, "asymmetry": 0.19, "Vzz_axis": "towards a neighbouring Se", "isotope": "23Na", "quadrupole_coupling_size_MHz": 0.292, "highest_NQR_line_MHz": 0.147}, "Na2": {"Vzz_1e21_V_per_m2": 0.057, "asymmetry": 0.63, "Vzz_axis": "towards a neighbouring Se", "isotope": "23Na", "quadrupole_coupling_size_MHz": 0.142, "highest_NQR_line_MHz": 0.076}, "Ce": {"Vzz_1e21_V_per_m2": null}, "U": {"Vzz_1e21_V_per_m2": null}, "Se1": {"Vzz_1e21_V_per_m2": -0.47, "asymmetry": 0.38}, "Se2": {"Vzz_1e21_V_per_m2": -0.46, "asymmetry": 0.73}}}, "ground_state": {"method": "r²SCAN+rVV10", "program": "dft", "energy_above_hull_meV_per_atom": 0, "magnetic_order": "ferromagnetic", "kind_of_order_is_decided_in_this_method": false}, "notes_on_the_results": {"notes": ["In 10²¹ V/m², Vzz comes out as +2.57 (asymmetry 0.05) at Ce and +5.56 (asymmetry 0.03) at U. That isn't given as a value, since the f shell may be partly filled, and this calculation can't be relied on for which of its orbitals are filled.", "The gradients are those of the magnetic state, whose order, uneven filling of the orbitals or slight distortion can give a site a gradient or an asymmetry that the structure's symmetry forbids. Where it makes a site's atoms differ, the largest is given. Vzz runs from −0.46 to −0.38 at Se2. An NQR line leaves out the hyperfine field of that order, which would split it.", "The remaining notes are on the crystal's structure and ground state.", "The magnetic order is undecided, since an order that lay near or below parallel spins in rougher runs has no final run on this structure."]}, "run_times": {"this_property": ["r²SCAN+rVV10 single point with electric field gradients, with its SCF unconverged, 6 runs (24 atoms, 144 k-points, spin-polarised): 17 to 64 min each on 16 vCPUs, summing to 4.3 h.", "r²SCAN+rVV10 single point with electric field gradients, 3 runs (24 atoms, 144 k-points, spin-polarised): 47 to 62 min each on 32 vCPUs (Intel Xeon), summing to 2.8 h.", "Together these used 160 vCPU-hours."]}}